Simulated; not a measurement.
{"fragment": "H2O", "formula": "H2O", "covered_by": "(Cp)*, 3 in the cell, or 1.9 a nm²", "abbreviations": {"Cp": "cyclopentadienyl, C5H5"}, "face": "Ir(111)", "about": "Part of a network of reactions for the thermal atomic layer deposition of Ir on itself. The slab was cut from the crystal at rev-vdW-DF2's lattice (a = 3.859 Å), and is 11.1 Å thick, with its lowest 67% of atoms held. In rev-vdW-DF2's tests of this slab with Cl, CO and an adatom, a finer k-mesh than the energies' moved an energy of adsorption by up to 0.02 eV (1.0%), a wider cell (where the site was the same) by 0.05 eV (2.3%), and more held layers by 0.06 eV (2.9%), where the percentages are of those energies' mean size.", "method": "Plane-wave PAW DFT in our DFT code. rev-vdW-DF2 made the structures and vibrations, from starts that learned potentials proposed, and r²SCAN+rVV10, optB88-vdW and RPBE are single points on those structures. optB88-vdW is close kin to rev-vdW-DF2, so their agreement shows little. RPBE has no dispersion, so it binds large fragments too weakly, to the slab and to each other. A star marks what is adsorbed. Energies are electronic, with no zero-point energy unless they say so. PET-MAD ran with D3 dispersion. The slab is Ir150, with its lowest 100 atoms held, in a cell of 1.61 nm² by 27.5 Å, with a dipole correction. Its k-mesh is 2×2 shifted for structures and 3×3 shifted for energies, which are extrapolated from a Gaussian smearing of 0.2 eV. Each energy had a search for lower electronic states. rev-vdW-DF2's also tested for a magnet, and the other methods have spin only where it found one. In a bond or a structure the slab's atoms are marked (s) and the layer's (l), and z is from the slab's highest atom under the layer alone. Atoms count as bonded within 1.22 times the sum of their covalent radii plus 0.1 Å, and hollows of different stacking aren't told apart. Wavenumbers are with the slab held still, so by the reduced mass the stretch of a bond to one of its atoms is too low, by up to about half where that atom is much the lighter. The layer is held still too, so the stretch of a heavy atom's bond to one of its light atoms can be several times too low. The layer's copies are spectators, and whatever the equation names is added to them. Every structure has that same count, which stay whole on the slab but are arranged anew, and its energy is taken against the layer alone, as its own search arranged it, which needn't be the lowest way. What is added can squeeze the spectators into the rest of a small cell, which can cost more than on a wide face at this coverage. Only a metal atom that is added, bare or in a complex, may bond to spectators, and not if one of its ligands is their like. Any other bond to one counts as another species, and so as another step. Whether such a layer would form, or last at a process's temperature, isn't tested here.", "the_layer_alone_in_rev-vdW-DF2": {"copies_by_their_bonds": {"C to 1 Ir (×5)": 3}}, "known_errors": ["Against 9 binding energies of H, O and small molecules on Ru, Rh and Ir, derived from measurements, the mean absolute error was 0.33 eV (29% of the mean size) in rev-vdW-DF2, 0.49 (43%) in r²SCAN+rVV10, 0.33 (29%) in optB88-vdW and 0.29 (25%) in RPBE. In rev-vdW-DF2, all of them were too strong. RPBE's error is mostly that of NH₃ and two alkanes, which it binds too weakly or not at all. In rev-vdW-DF2, 7 differences between them of over 0.2 eV (0.61 on average) were 25% off, and 100% had the right sign. So rev-vdW-DF2 missed our pass mark (0.2 eV and 25%, with differences under 50% off and 85% right in sign). Trends between faces are barely tested. No measured case had a halogen, a precursor or a large ligand, or was on Mo or a compound.", "That check is of clean faces. Among spectators only two values were checked, water's binding among O on Ru and CO's barrier to burning among O on Rh (with 0.44 of a layer, against the measured 0.5), and the mean absolute error was 0.18 eV (20% of the mean size) in rev-vdW-DF2, 0.33 (37%) in r²SCAN+rVV10, 0.18 (21%) in optB88-vdW and 0.27 (30%) in RPBE. These are too few for a pass.", "A lower arrangement may exist. A fragment that is no step's reactant has seldom had such a start.", "Of 161 random states and tops on covered faces, a search twice as long from another seed found one lower by over 0.1 eV for 29 (18%), by 1.12 eV at most, and only a higher one for 25. It found one for 1 of the 2 that had none.", "In 14 random cases with no spin in the narrower cells, VASP's r²SCAN+rVV10 gave the saddles' heights over their two ends within 0.008 eV of this program's on average (1.0% of their mean size), and 0.04 eV at worst."], "search": "The learned potential PET-MAD relaxed 69 starts, and then 32 changes to the lowest. Another learned potential relaxed the lowest again. DFT relaxed 4 of the proposed structures.", "reaction": "H2O(g) → H2O*", "its_energy_eV": {"covered": {"rev-vdW-DF2": -0.4, "r²SCAN+rVV10": -0.53, "optB88-vdW": -0.41, "RPBE": 0.06, "range": "0.59 eV, 169% of their mean size (0.13 eV without RPBE)", "signs": "differ, but only by RPBE's"}, "clean": {"rev-vdW-DF2": -0.53, "r²SCAN+rVV10": -0.7, "optB88-vdW": -0.52, "RPBE": -0.08}}, "rise_from_the_clean_face_eV": {"rev-vdW-DF2": 0.13, "r²SCAN+rVV10": 0.17, "optB88-vdW": 0.11, "RPBE": 0.14, "range": "0.06 eV, 44% of their mean size (0.06 eV without RPBE)", "signs": "agree"}, "in_rev-vdW-DF2": {"bonded": "no bond to the slab", "bonded_on_the_clean_face": "O to 1 Ir", "bonds_to_the_slab_Å": "none, and the nearest contact is 2.48 Å", "own_bonds_Å": {"O1–H2": 0.98, "O1–H3": 0.98}, "bader_charge_e": 0.02, "bader_charges_e": {"O1": -1.09, "H2": 0.55, "H3": 0.56}, "work_function_eV": {"the_layer_alone": 4.1, "with_it": 4.03}, "wavenumbers_cm-1": "75 113 128 171 489 560 1550 3467 3541", "to_the_nearest_spectators_Å": ["O1–H(l) 2.55", "H2–H(l) 3.63", "O1–H(l) 3.63"], "structure_Å": "O1 0.00 0.00 2.28; H2 0.35 -0.92 2.22; H3 0.81 0.56 2.21; H(l) -2.22 1.26 2.39; H(l) -1.43 -4.07 2.48; H(l) -0.94 3.50 2.42"}, "notes": ["Some of the clean face's values are from a cell of another width.", "H2O* is bound differently on the clean face (O to 1 Ir), so the two faces' values are of unlike states."], "run_times": ["a search for a fragment's layers with the learned potential PET-MAD (230 atoms): 4,885 s on 16 vCPUs (AMD EPYC).", "anneals by molecular dynamics, and relaxations with a learned potential, and not DFT (180 atoms): 146 s on one shared H100.", "relaxations with a learned potential, and not DFT, 2 runs (180 to 183 atoms): 1 to 2 s each on one shared H100.", "rev-vdW-DF2 relaxation of a slab in our DFT code, 9 runs (180 to 183 atoms): 257 to 403 s each on 16 vCPUs (AMD EPYC, Intel Xeon).", "a run of our DFT code that needed more memory, 4 runs (180 to 183 atoms): 259 to 703 s each on 16 vCPUs (AMD EPYC, Intel Xeon).", "rev-vdW-DF2 single point on a slab in our DFT code, with a search for lower electronic states, 4 runs (180 to 183 atoms): 671 to 957 s each on 32 vCPUs (AMD EPYC, Intel Xeon).", "a search for a fragment's poses with the learned potential PET-MAD (153 atoms): 241 s on 16 vCPUs (AMD EPYC).", "a search for a fragment's poses among spectators with the learned potential PET-MAD (183 atoms): 773 s on 16 vCPUs (AMD EPYC).", "r²SCAN+rVV10 single point on a slab in our DFT code, with a search for lower electronic states, 3 runs (180 to 183 atoms): 588 to 2,114 s each on 16 vCPUs (AMD EPYC, Intel Xeon).", "optB88-vdW single point on a slab in our DFT code, with a search for lower electronic states, 3 runs (180 to 183 atoms): 190 to 756 s each on 16 vCPUs (AMD EPYC, Intel Xeon).", "RPBE single point on a slab in our DFT code, with a search for lower electronic states, 3 runs (180 to 183 atoms): 149 to 559 s each on 16 vCPUs (AMD EPYC, Intel Xeon).", "rev-vdW-DF2 single point on a slab in our DFT code, with a search for lower electronic states, 2 runs (180 atoms): 118 to 213 s each on 16 vCPUs (AMD EPYC, Intel Xeon).", "rev-vdW-DF2 force constants of an adsorbate by finite differences in our DFT code (183 atoms): 2,630 s on 16 vCPUs (Intel Xeon)."]}